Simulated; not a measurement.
{"formula": "Mg6RhSn2", "space_group": "P-62m", "property": "orbital make-up of the electronic states", "method": {"name": "r²SCAN, with Löwdin's projections of the states", "program": "our DFT code", "known_error": "In our tests on 61 crystals, our DFT code and VASP agreed within 0.05 eV on a centre and 1 point on a share nine times in ten, but another choice of orbitals often changes a share by 10 to 60% of itself, and typically moves a centre by 0.1 eV, or by 0.3 for an early metal's d and 0.7 for a metal's p."}, "notes": ["Our DFT code projects the states on free atoms' orbitals, made orthogonal by Löwdin's method, and our own script averages over energy, so counts and shares are approximate.", "A shell's centre is the mean energy of the middle 80% of its filled states, over all its element's atoms, and its marks are the means around their 10% and 90% points. Its count includes its share of the bonds, so a formally empty shell has one too.", "Energies are from the Fermi level, and states are counted down to −12 eV, or −17 for Sn 5s and Sn 5p. A shell may have gaps between its marks, so its centre is a mean and needn't be a level. Weight in a distant band can pull a mark far out, and the centre too.", "Densities of states are of both spins, and are converged to about 5%, except beside narrow peaks and in dips. Those at the Fermi level are averaged over about 0.1 eV, so beside a steep edge they take in its tail.", "These states are calculated without spin–orbit coupling, which would split Sn 5p."], "caution": "Some of these results are doubtful; see the notes after them.", "values": {"filled_shells": {"Rh 4d": {"electrons_per_atom": 9.0, "centre_eV": -2.2, "lower_mark_eV": -3.2, "upper_mark_eV": -1.4}, "Sn 5s": {"electrons_per_atom": 1.8, "centre_eV": -7.31, "lower_mark_eV": -9.2, "upper_mark_eV": -2.7}, "Sn 5p": {"electrons_per_atom": 3.9, "centre_eV": -2.63, "lower_mark_eV": -5.4, "upper_mark_eV": -0.6}}, "states_at_the_fermi_level_per_eV_per_atom": 0.37, "mean_states_per_eV_per_atom_in_ranges_from_the_fermi_level": {"−1.5 to 0 eV": 0.4, "−0.3 to 0 eV": 0.41, "0 to 0.3 eV": 0.34, "0 to 1.5 eV": 0.28}, "shares_at_the_fermi_level_percent": {"Sn 5p": 41, "Rh 4d": 10, "Sn 5s": 2, "the rest": 48}, "states_at_the_fermi_level_per_eV_per_atom_of_its_element": {"Rh 4d": 0.32, "Sn 5s": 0.037, "Sn 5p": 0.67}}, "structure": {"cell": {"a": 8.032, "c": 3.366}, "sites": [["Mg", "3f", 0.3576, 0, 0], ["Mg", "3g", 0.7462, 0, 0.5], ["Rh", "1a", 0, 0, 0], ["Sn", "2d", "1/3", "2/3", 0.5]], "relaxed_in": "r²SCAN", "starting_structure": "a calculated one from the Alexandria database"}, "ground_state": {"method": "r²SCAN", "program": "our DFT code", "energy_above_hull_meV_per_atom": 41, "magnetic_order": "none"}, "notes_on_the_results": {"notes": ["Within 1.5 eV of the Fermi level the density of states, per eV and atom and averaged over about 0.1 eV, is highest (0.68) at the lower end of that range. Within 1.5 eV of the Fermi level it is lowest (0.21) at +0.70 eV.", "The rest of the states lies in shells that aren't named, such as most elements' outer s, or in no orbital, as between the atoms. At the Fermi level it is so large that the named shells are a poor description. Most metals' empty p shells aren't projected on, so their neighbours' counts and shares take in part of that weight."]}, "run_times": {"this_property": ["Our DFT code, r²SCAN single point with density of states (9 atoms, 275 k-points, 2,000-point k-mesh for the density of states): 19 s on 16 vCPUs (AMD EPYC)."]}}